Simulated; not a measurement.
{"formula": "Mn3FeGe2", "space_group": "Ibam", "property": "magnetic ground state among collinear orders", "method": {"name": "r²SCAN", "program": "dft", "known_error": "On metals of V to Ni other than oxides and halides in our tests, it told rightly whether a magnet has a net moment or is an antiferromagnet in 82 of 96, made strong magnets' net moments 14% too large on average, and gave moments to 13 of 22 that have no magnetic order. Its competing phases and elements may have used one too. Put on one zero, their energies agreed within 0.13 meV per atom in nine of ten, but about one magnetic run in fifty ended in another state."}, "notes": ["The moments are spins alone, and a site's is that within a sphere whose radius is about 0.4 of its atom's shortest bond.", "A label such as Mn1 counts that element's sites, in the structure's order.", "r²SCAN puts the magnetic metals Cr, Fe and Co too low in energy beside many of their compounds, so one that has been made can seem unstable, most of all where that element is among its competing phases.", "r²SCAN can give a metal moments that are too large, or that the real one lacks, and can choose the wrong order.", "r²SCAN's large moments on Mn made several metals' volumes over 5% too large in our tests."], "caution": "Some of these results are doubtful; see the notes after them.", "values": {"magnetic_order": "antiferromagnetic", "kind_of_order_is_decided_in_this_method": true, "net_moment_μB_per_formula_unit": 0.0, "site_moments_μB": {"Mn1": [3.01, -3.01], "Mn2": [3.72, -3.72], "Fe": [2.63, -2.63], "Ge": [0.1, -0.1]}, "list_of_orders": [{"order": "parallel spins", "energy_meV_per_magnetic_atom": 0}, {"order": "the ground state's order (spins opposed in none of the Mn1–Mn1 pairs at 2.53 Å, none of the Fe–Mn1 pairs at 2.53 Å, none of the Fe–Mn2 pairs at 2.88 Å and all of the Mn2–Mn2 pairs at 3.19 Å)", "energy_meV_per_magnetic_atom": 10.5}, {"order": "spins opposed in none of the Mn1–Mn1 pairs at 2.53 Å, none of the Fe–Mn1 pairs at 2.53 Å, half of the Fe–Mn2 pairs at 2.88 Å and half of the Mn2–Mn2 pairs at 3.19 Å", "energy_meV_per_magnetic_atom": 57}, {"order": "spins opposed in all of the Mn1–Mn1 pairs at 2.53 Å, none of the Fe–Mn1 pairs at 2.53 Å, half of the Fe–Mn2 pairs at 2.88 Å and all of the Mn2–Mn2 pairs at 3.19 Å", "energy_meV_per_magnetic_atom": 125}, {"order": "Fe opposed to Mn (spins opposed in none of the Mn1–Mn1 pairs at 2.53 Å, all of the Fe–Mn1 pairs at 2.53 Å, all of the Fe–Mn2 pairs at 2.88 Å and none of the Mn2–Mn2 pairs at 3.19 Å)", "energy_meV_per_magnetic_atom": 169}]}, "structure": {"cell": {"a": 5.229, "b": 12.783, "c": 5.231}, "sites": [["Mn", "4a", 0, 0, 0.25], ["Mn", "8j", 0.2475, 0.3296, 0], ["Fe", "4b", 0.5, 0, 0.25], ["Ge", "8j", 0.2483, 0.1327, 0]], "relaxed_in": "r²SCAN", "starting_structure": "a calculated one from the Alexandria database"}, "ground_state": {"method": "r²SCAN", "program": "dft", "energy_above_hull_meV_per_atom": 8}, "notes_on_the_results": {"notes": ["By their coarse meshes of k-points, the list's energies can be several meV off.", "Spins are parallel out to 2.86 Å, and opposed in all of the Mn2–Mn2 pairs at 3.31 Å and in none at 3.68 Å. The spins form (010) layers 2.2 Å apart, three up and three down.", "This is the lowest state found from 29 collinear starts. The list's distances and energies, per Mn or Fe atom, are from rougher runs with fewer k-points, on the structure relaxed from parallel spins. With the two compared states relaxed and with the full k-points, this state lies 17.7 meV per Mn or Fe atom below parallel spins. The list leaves out further states, from +69 up.", "This order ends lower than in the list, after a relaxation that strains the crystal by up to 3.3% and shifts atoms by up to 0.06 Å."]}}